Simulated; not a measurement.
{"formula": "C10H9Cl2N3O5", "space_group": "P-1", "property": "refractive index and optical absorption", "method": {"name": "r²SCAN+rVV10 by independent particles, moved to HSE06's gap, without excitons, local fields, phonons or spin–orbit coupling", "program": "dft", "known_error": "In our tests on three crystals of molecules or rare-gas atoms the refractive index was 6 to 9% too high, partly because their relaxed cells are denser than the measured ones."}, "notes": ["Local fields, which are strong in a molecule or a molecular ion, would lower the index most along its bonds, and can halve the birefringence, though they hardly changed a carbonate's.", "The onsets rest on HSE06's gap, which is too narrow in such crystals, and leave out excitons, which lower a real edge and so take back much of that error, or reverse it. In our two tests, that gap lay 0.3 and 0.4 eV above the measured edge of absorption.", "Coordinates of k are in the reciprocal axes of the conventional cell."], "caution": "Some of these results are doubtful; see the notes after them.", "structure": {"cell": {"a": 6.464, "b": 9.3, "c": 10.912, "alpha": 106.63, "beta": 105.81, "gamma": 101.07}, "sites": [["C", "2i", 0.0379, 0.3165, 0.4865], ["C", "2i", 0.0581, 0.746, 0.6555], ["C", "2i", 0.1699, 0.8981, 0.4913], ["C", "2i", 0.1968, 0.3183, 0.953], ["C", "2i", 0.2099, 0.8923, 0.7112], ["C", "2i", 0.2117, 0.4747, 0.9337], ["C", "2i", 0.2689, 0.3202, 0.0873], ["C", "2i", 0.295, 0.6138, 0.042], ["C", "2i", 0.3519, 0.4584, 0.2016], ["C", "2i", 0.3729, 0.6153, 0.1783], ["H", "2i", 0.0121, 0.6844, 0.7186], ["H", "2i", 0.0877, 0.3609, 0.7352], ["H", "2i", 0.1658, 0.4298, 0.5382], ["H", "2i", 0.1381, 0.9173, 0.3116], ["H", "2i", 0.2909, 0.9572, 0.8195], ["H", "2i", 0.3312, 0.0853, 0.4466], ["H", "2i", 0.3759, 0.0776, 0.6733], ["H", "2i", 0.4724, 0.6568, 0.4559], ["H", "2i", 0.4494, 0.3118, 0.3895], ["O", "2i", 0.1207, 0.2002, 0.847], ["O", "2i", 0.1431, 0.4707, 0.8086], ["O", "2i", 0.4127, 0.4673, 0.323], ["O", "2i", 0.4576, 0.7359, 0.2802], ["O", "2i", 0.4937, 0.2617, 0.4557], ["N", "2i", 0.0157, 0.7555, 0.4331], ["N", "2i", 0.2259, 0.9721, 0.4132], ["N", "2i", 0.2618, 0.9665, 0.6297], ["Cl", "2i", 0.2471, 0.1435, 0.1119], ["Cl", "2i", 0.311, 0.7909, 0.0193]], "relaxed_in": "r²SCAN+rVV10", "starting_structure": "a measured one from the Crystallography Open Database"}, "values": {"refractive_index_at_long_wavelengths": 1.9, "electronic_permittivity": 3.6, "refractive_index_at_589_nm": 2.04, "refractive_index_at_589_nm_by_polarisation": {"at 11° from a": 1.59, "at 18° from b": 2.01, "at 39° from c": 2.44}, "birefringence_at_long_wavelengths": 0.572, "birefringence_at_589_nm": 0.857, "abbe_number": null, "onset_of_direct_absorption_at_1_per_μm_eV": 2.04, "onset_above_band_gap_eV": 0.01, "onset_of_direct_absorption_at_10_per_μm_eV": 3.2, "direct_absorption_at_589_nm_per_μm": 7.1, "efficiency_of_an_ideal_solar_cell_0.5_μm_thick_by_direct_absorption_percent": 15.0}, "ground_state": {"method": "r²SCAN+rVV10", "program": "dft", "energy_above_hull_meV_per_atom": 270, "magnetic_order": "none"}, "notes_on_the_results": {"notes": ["Every transition is moved up by 0.76 eV, which makes the least direct gap 2.04 eV, as in HSE06. That is also its band gap, to within 0.02 eV.", "The transition across r²SCAN+rVV10's least direct gap, at the zone-boundary point k = (0.5, 0, 0), is weak: its Kane energy 2|p|²/m is 0.04 eV, as a mean over polarisations. The first transition at that point whose mean Kane energy is 1 eV or more lies 1.49 eV higher.", "Some polarisation reaches 1 per μm at 2.04 eV, but from 2.63 to 2.96 eV none does, and only at 3.23 eV do they all. The first polarisation lies at 26° from c and the last at 27° from b, 66° apart. In between, the strongest absorption falls back to 0.00 per μm, at 2.80 eV.", "Up to 9 eV, the mean ε₂, smoothed by 0.1 eV, has 5 peaks, of which the lowest in energy and the most prominent are 3.2 at 3.3 eV, 6.5 at 5.7 eV, 1.7 at 6.9 eV and 2.0 at 8.6 eV.", "Light of 589 nm lies above the direct gap, so the index there is the real part of a complex one, which we haven't tested and which can change fast with the wavelength. The mean index doesn't rise from 656 nm to 486, where it is 2.04 and 1.93, so it has no Abbe number.", "Sunlight (AM1.5G) offers 14.0 mA/cm² above the band gap of 2.03 eV, of which a film 500 nm thick on a mirror, with no reflection at its front, absorbs 9.5. With only the radiative loss of a perfect absorber with that gap, a film's efficiency would be 15.0%.", "A weaker band lies below the main absorption, and the onset at 1 per μm may be either's.", "The remaining notes are on the crystal's structure and ground state.", "Its volume ends 8% smaller than in the measured structure from which it began. The calculation leaves out thermal and zero-point expansion.", "In our tests on crystals of molecules, so narrow a gap in r²SCAN+rVV10 was typically 25 to 40% narrower than HSE06's, which may itself be too narrow."]}, "run_times": {"this_property": ["HSE06 single point with band energies (58 atoms, 24 k-points, bands at 6 k-points): 41 s on 32 vCPUs (Intel Xeon).", "r²SCAN+rVV10 single point with independent-particle optics (58 atoms, 36 k-points, 18-point k-mesh for the optics, 248 bands, k·p interpolation between the k-points): 55 s on 16 vCPUs (Intel Xeon).", "r²SCAN+rVV10 single point with independent-particle optics (58 atoms, 36 k-points, 1 k-point for the optics, 70 empty bands): 41 s on 16 vCPUs (Intel Xeon).", "Together these used 47 vCPU-minutes."]}}